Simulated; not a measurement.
{"formula": "Cu2Mn3TiS8", "space_group": "R-3m", "property": "orbital make-up of the electronic states", "method": {"name": "r²SCAN, with Löwdin's projections of the states", "program": "our DFT code", "known_error": "In our tests on 61 crystals, our DFT code and VASP agreed within 0.05 eV on a centre and 1 point on a share nine times in ten, but another choice of orbitals often changes a share by 10 to 60% of itself, and typically moves a centre by 0.1 eV, or by 0.3 for an early metal's d and 0.7 for a metal's p."}, "notes": ["Our DFT code projects the states on free atoms' orbitals, made orthogonal by Löwdin's method, and our own script averages over energy, so counts and shares are approximate.", "A shell's centre is the mean energy of the middle 80% of its filled states, over all its element's atoms, and its marks are the means around their 10% and 90% points. Its count includes its share of the bonds, so a formally empty shell has one too.", "Energies are from the Fermi level, and states are counted down to −12 eV, or −17 for Ti 3d and S 3p. A shell may have gaps between its marks, so its centre is a mean and needn't be a level. Weight in a distant band can pull a mark far out, and the centre too.", "Densities of states are of both spins, and are converged to about 5%, except beside narrow peaks and in dips. Those at the Fermi level are averaged over about 0.1 eV, so beside a steep edge they take in its tail.", "The rest of the states lies in shells that aren't named, such as most elements' outer s, or in no orbital, as between the atoms. Most metals' empty p shells aren't projected on, so their neighbours' counts and shares take in part of that weight.", "The remaining notes are on the crystal's structure and ground state.", "Without a U, r²SCAN can turn an insulating sulfide or selenide with moments into a metal, as r²SCAN did GaV₄S₈ in our tests, though most such metals had no gap in HSE06 either.", "r²SCAN can give a metal moments that are too large, or that the real one lacks, and can choose the wrong order."], "structure": {"cell": {"a": 7.067, "c": 17.031}, "sites": [["Cu", "6c", 0, 0, 0.376], ["Mn", "9d", 0.5, 0, 0.5], ["Ti", "3a", 0, 0, 0], ["S", "6c", 0, 0, 0.244], ["S", "18h", 0.1586, 0.8414, 0.0859]], "relaxed_in": "r²SCAN", "starting_structure": "a calculated one, made by putting other elements into a structure from the Materials Project or the Crystallography Open Database and relaxing it with the learned potential PET-OMat"}, "values": {"filled_shells": {"Cu 3d": {"electrons_per_atom": 9.6, "centre_eV": -2.56, "lower_mark_eV": -4.4, "upper_mark_eV": -1.3}, "Mn 3d": {"electrons_per_atom": 5.2, "centre_eV": -3.72, "lower_mark_eV": -5.3, "upper_mark_eV": -1.7}, "Ti 3d": {"electrons_per_atom": 2.6, "centre_eV": -3.39, "lower_mark_eV": null, "upper_mark_eV": -0.7}, "S 3p": {"electrons_per_atom": 4.8, "centre_eV": -3.83, "lower_mark_eV": -5.9, "upper_mark_eV": -1.4}}, "states_at_the_fermi_level_per_eV_per_atom": 0.39, "mean_states_per_eV_per_atom_in_ranges_from_the_fermi_level": {"−1.5 to 0 eV": 0.45, "−0.3 to 0 eV": 0.33, "0 to 0.3 eV": 0.35, "0 to 1.5 eV": 0.56}, "shares_at_the_fermi_level_percent": {"S 3p": 48, "Mn 3d": 25, "Ti 3d": 15, "Cu 3d": 7, "the rest": 5}, "states_at_the_fermi_level_per_eV_per_atom_of_its_element": {"Cu 3d": 0.19, "Mn 3d": 0.45, "Ti 3d": 0.81, "S 3p": 0.33}}, "ground_state": {"method": "r²SCAN", "program": "our DFT code", "energy_above_hull_meV_per_atom": 5, "magnetic_order": "ferromagnetic"}, "notes_on_the_results": {"notes": ["Part of Ti 3d lies far down, among the s bands, which pull its lower mark down to −8.5 eV, so that isn't given as a value.", "Within 1.5 eV of the Fermi level the density of states, per eV and atom and averaged over about 0.1 eV, is highest (1.02) at −1.45 eV. Within 1.5 eV of the Fermi level it is lowest (0.23) at −0.60 eV."]}, "run_times": {"this_property": ["Our DFT code, r²SCAN single point with density of states (14 atoms, 6×6×6 k-mesh, 12×12×12 k-mesh for the density of states, spin-polarised): 63 s on 16 vCPUs (AMD EPYC)."]}}